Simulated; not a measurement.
{"formula": "RbNaZrTe3", "space_group": "C2/c", "property": "relaxed structure and formation energy", "method": {"name": "r²SCAN+rVV10", "program": "dft"}, "notes": ["A learned potential took the relaxation's first steps, and DFT finished it. No distortion of lower symmetry was looked for, except any that an order of spins or orbitals brings, so the crystal may be unstable against one.", "The values with spin–orbit coupling rest on a further run, with no atom moved. All the others leave it out.", "The hull is built from a list of measured and predicted phases of these elements, in the same method. Most of those were relaxed by a learned potential and then loosely by DFT, which in a few left the potential's cell as it was.", "In our tests the cohesive energies of 22 transition metals missed by 0.4 eV per atom on average, and a compound carries its elements' errors in proportion.", "A label such as Te1 counts that element's sites, in the structure's order.", "The formation energy is relative to bcc Rb, bcc Na, ω-Zr (lower in r²SCAN+rVV10 than its usual form) and trigonal Te.", "Our list of phases has no other structure of this formula, so none was compared.", "Without spin–orbit coupling, a narrow gap in r²SCAN+rVV10 of a compound of Sb, Te, Hg or Tl can be too wide as well as too narrow."], "values": {"formation_energy_eV_per_atom": -1.129, "energy_above_hull_meV_per_atom": 43, "cohesive_energy_eV_per_atom": 3.71, "band_gap_eV": 1.0, "gap_is_direct": false, "least_direct_gap_eV": 1.14, "density_g_per_cm3": 4.36, "volume_Å3_per_atom": 36.94, "magnetic_order": "none", "formation_energy_with_spin_orbit_eV_per_atom": -1.124, "band_gap_with_spin_orbit_eV": 0.99, "least_direct_gap_with_spin_orbit_eV": 1.13, "dimensions_of_bonding": 3, "is_polar": false, "nearest_neighbours_Å": {"Zr–Te": 2.71, "Na–Te": 3.0, "Rb–Te": 3.8}, "neighbours": {"Rb": "8 Te (2 at 3.80, 2 at 3.90 and 4 at 3.92 Å) [RbTe₈ cube]", "Na": "5 Te (1 at 3.00, 2 at 3.09 and 2 at 3.17 Å) [distorted NaTe₅ trigonal bipyramid]", "Zr": "5 Te (1 at 2.71, 2 at 2.82 and 2 at 2.93 Å) [ZrTe₅ trigonal bipyramid]", "Te1": "1 Zr at 2.71 Å, 1 Na at 3.00 Å and 4 Rb (2 at 3.80 and 2 at 3.90 Å)", "Te2": "2 Zr at 2.82 and 2.93 Å, 2 Na at 3.09 and 3.17 Å and 2 Rb at 3.92 Å"}, "lowest_mixture_of_other_formulas": [{"formula": "Na2ZrTe3", "space_group": "C2/m", "share_of_atoms": 0.5, "formation_energy_eV_per_atom": -1.127, "structure_is_by_analogy": true}, {"formula": "Rb2ZrTe3", "space_group": "P2_1/c", "share_of_atoms": 0.5, "formation_energy_eV_per_atom": -1.218, "structure_is_from": "the Materials Project"}], "energy_above_that_mixture_meV_per_atom": 43}, "structure": {"cell": {"a": 7.776, "b": 15.55, "c": 7.572, "beta": 104.45}, "sites": [["Rb", "4e", 0, 0.2504, 0.25], ["Na", "4e", 0, 0.5799, 0.25], ["Zr", "4e", 0, 0.9474, 0.25], ["Te", "4e", 0, 0.773, 0.25], ["Te", "8f", 0.2407, 0.0482, 0.5075]], "relaxed_in": "r²SCAN+rVV10", "before_relaxation": {"source": "a calculated one, made by putting other elements into a structure from the Materials Project or the Crystallography Open Database and relaxing it with the learned potential PET-OMat", "space_group": "C2/c", "cell": {"a": 8.135, "b": 15.546, "c": 7.617, "beta": 102.92}, "sites": [["Rb", "4e", 0, 0.2486, 0.25], ["Na", "4e", 0, 0.5736, 0.25], ["Zr", "4e", 0, 0.946, 0.25], ["Te", "4e", 0, 0.771, 0.25], ["Te", "8f", 0.2323, 0.0454, 0.5031]]}}, "notes_on_the_results": {"notes": ["Through its 5 Te, Na shares edges with 2 Na and 2 Zr, and corners with 5 Zr. Through its 5 Te, Zr shares edges with 2 Na and 2 Zr, and corners with 5 Na. That count leaves out Rb.", "No moments survive from a start with parallel spins.", "The band gap is indirect, from Γ to a point near k = (0.21, 1, 0.27). The least direct gap lies at Γ. Here k is in the reciprocal axes of the conventional cell."], "on_the_method": {"known_error": "On compounds with a large volume per atom in our tests, it missed measured formation enthalpies by 0.06 eV per atom and volumes by 1.7% on average. Its competing phases and elements may have used any of our builds. Put on one zero, their energies agreed within 0.13 meV per atom in nine of ten, but about one magnetic run in fifty ended in another state."}}, "run_times": {"relaxation_and_ground_state": ["The learned potential PET-MAD, first guess at the structure, which DFT may not use (12 atoms): 9 s on 4 vCPUs (Intel Xeon).", "r²SCAN+rVV10 single point, 2 runs (12 atoms): 14 s (20 k-points) and 29 s (3×3×3 k-mesh, spin-polarised) on 4 vCPUs (Intel Xeon).", "r²SCAN+rVV10 relaxation, 2 runs (12 atoms): 12 s (3×3×3 k-mesh, 9 steps) and 16 s (96 k-points, 2 steps) on 16 vCPUs (Intel Xeon).", "r²SCAN+rVV10 single point with band energies, 2 runs (12 atoms, 3×3×3 k-mesh): 4 s (bands at 26 k-points) and 22 s (bands at 81 k-points) on 16 vCPUs.", "r²SCAN+rVV10 single point with band energies (12 atoms, 3×3×3 k-mesh, bands at 15 k-points): 20 s on 4 vCPUs (Intel Xeon).", "r²SCAN+rVV10+SOC single point with band energies (12 atoms, 20 k-points, bands at 12 k-points): 27 s on 16 vCPUs (Intel Xeon).", "Together these used 26 vCPU-minutes."]}}